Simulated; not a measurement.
{"formula": "Y3Mg2Pd4", "space_group": "C2/m", "property": "optical response and colour of a metal", "method": {"name": "r²SCAN", "program": "dft", "known_error": "In our tests on 21 metals, its reflectance near 633 nm missed the measured one by 4 percentage points in the median, but by 19 to 28 in copper, TiN and AuAl₂, and in an earlier test by 38 in VN."}, "notes": ["The spectrum is that of independent particles, without local fields or spin–orbit coupling. The free electrons' damping isn't calculated, but taken as 0.1 eV. The transitions between bands are smeared by 0.1 eV, and their lifetimes, which would smooth peaks and dips, are left out.", "A reflectance is a flat surface's at normal incidence, and the colour is that of its mirror reflection in daylight. They and ε are means over polarisations. The film is free-standing and has that mean ε, and the sunlight is AM1.5G. The sphere is far smaller than the wavelength, and a value for a range is a mean over photon energy.", "The lowest plasmon is taken as the first energy at which ε₁ rises through zero with an ε₂ under 2, or under 5 if that zero is sharp. The strongest peak of energy loss can lie far higher. Over 8 eV ε₁ often grazes zero, so the plasmon can be many eV wide, and another zero could have counted. Its energy hasn't been tested against measurement."], "values": {"unscreened_plasma_energy_of_free_electrons_eV": 3.52, "least_unscreened_plasma_energy_over_polarisations_eV": 2.52, "polarisation_of_plasmon_and_onset": "in the direction in which the crystal conducts best", "lowest_plasmon_eV": 9.26, "interband_onset_eV": null, "reflectance_percent": {"450 nm": 43, "550 nm": 53, "633 nm": 58, "650 nm": 60}, "permittivity_at_633_nm": {"ε1": -5.3, "ε2": 11}, "interband_ε2": {"0.5 eV": 93, "0.75 eV": 53, "1 eV": 35, "1.25 eV": 25, "1.5 eV": 17, "2 eV": 11, "3 eV": 8.2, "5 eV": 6.6}, "plasmonic_quality_−ε1/ε2_at_633_nm": 0.48, "colour_CIELAB": {"L*": 78, "a*": 1, "b*": 10, "C*": 10}, "sunlight_absorbed_by_an_opaque_piece_percent": 38, "daylight_through_a_10_nm_film_percent": 39, "width_of_hyperbolic_range_eV": 0.0, "absorption_of_a_small_sphere_in_water_um2_per_um3": {"400 to 700 nm": 28, "700 to 1350 nm": 5.3}, "mean_interband_ε2_from_800_to_2500_nm": 40}, "structure": {"cell": {"a": 9.938, "b": 4.273, "c": 9.028, "beta": 93.82}, "sites": [["Y", "2a", 0, 0, 0], ["Y", "4i", 0.3725, 0, 0.6148], ["Mg", "4i", 0.327, 0, 0.2103], ["Pd", "4i", 0.0845, 0, 0.6276], ["Pd", "4i", 0.2929, 0, 0.9105]], "relaxed_in": "r²SCAN", "starting_structure": "a calculated one from the Alexandria database"}, "ground_state": {"method": "r²SCAN", "program": "dft", "energy_above_hull_meV_per_atom": 52, "magnetic_order": "none"}, "notes_on_the_results": {"notes": ["The free electrons' plasma energy is 3.52 eV (4.3 along b, 3.6 at 17° from c and 2.5 at 13° from a). The plasmon is given for light polarised in the direction in which the crystal conducts best. That polarisation's ε₁ first rises through zero at 3.81 eV, but with an ε₂ of 5.9 that is too damped to count as a plasmon. The lowest zero that is sharp, or has little loss, is the plasmon at 9.26 eV.", "For light polarised in the direction in which the crystal conducts best, the ε₂ of the transitions between bands is already over 1 at 0.3 eV, the lowest energy that is looked at, so no onset is given. A clear window, in which it stays under 1 just above the plasmon, is looked for only where the plasmon lies under 5 eV.", "At 633 nm, by axis, ε is −7.6 + 8.7i along b, −7.2 + 10i at 27° from c and −1.2 + 15i at 24° from a. Depending on the polarisation, the reflectance runs from 53 to 63%, a contrast of 11 points by the unrounded values.", "The absorption of a small sphere of it in water has no strong, clear peak between 0.5 and 5 eV, but rises to 77 μm² per μm³ by 5 eV. The sphere's plasmon needs ε₁ near −3.5 and a small ε₂.", "From 2.50 eV to 4.51 eV, ε₁ is negative for one polarisation and positive for another. But to count as hyperbolic it has to be larger in size than ε₂ in both, and no such range is 0.05 eV wide. Within that stretch it comes nearest at 2.80 eV, where ε is −3.4 + 7.4i at 44° from c and 1.9 + 9.9i at 40° from a."]}, "run_times": {"this_property": ["r²SCAN single point with independent-particle optics (9 atoms, 360 k-points, 155 bands, k·p interpolation between the k-points): 50 s on 16 vCPUs (AMD EPYC)."]}}